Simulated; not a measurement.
{"molecule": "TiH2F", "what": "How fluorodihydridotitanium ionises, takes up an electron and breaks into ions, in the gas", "formula": "H2FTi", "about": "Each species is calculated as one molecule in vacuum, in its lowest form found. Molecules are chosen to fill series, and some have never been made.", "series": ["The ions of MH2F, in the gas", "The ions of TiFX2, in the gas", "The ions of TiH2X, in the gas", "The ions of TiHₙF, in the gas", "The ions of TiH₃₋ₙFₙ, in the gas", "The ions of TiH2Fₙ, in the gas", "Ions by the loss of H from MH2F, in the gas", "Ions by the loss of X from TiFX2, in the gas", "Ions by the loss of H from TiH2X, in the gas", "Ions by the loss of H from TiH₃₋ₙFₙ, in the gas", "Ions by the loss of H from TiH2Fₙ, in the gas", "Ions by the loss of F from MH2F, in the gas", "Ions by the loss of F from TiFX2, in the gas", "Ions by the loss of X from TiH2X, in the gas", "Ions by the loss of F from TiHₙF, in the gas", "Ions by the loss of F from TiH₃₋ₙFₙ, in the gas"], "method": {"program": "PySCF 2.15.1, with density fitting. Our own code converges most of its orbitals, by direct minimisation, moves the atoms, and does some of its sums in a faster order.", "structures": "Relaxed in ωB97X-D3(BJ) and def2-TZVP (def2-SVP on C and H past 12 atoms), with core potentials beyond Kr, and with diffuse s and p functions for an anion. Differences of its forces gave the harmonic vibrations. Hirshfeld's charges and spins rest on spherical, spin-restricted Hartree–Fock atoms in their ground configurations, with fractional fillings.", "search": "A neutral's shapes, conformers and spins were searched with the learned potential OrbMol-v2, and then with DFT. Each ion was relaxed in its likely spins, first in def2-SVP, from the neutral's structure, from forms that the potential proposed and, with up to 8 atoms, from stretched and bent ones. It's the lowest form that any start reached, even if its bonds changed. Other isomers weren't searched for, and may lie lower.", "energies": "Differences of single points on those structures, with all electrons and scalar relativity (X2C), in x2c-TZVPPall with diffuse s, p and d functions (on H, x2c-TZVPall with a diffuse s). Each electronic state is the lowest found in ωB97X-D3(BJ), and the other methods start from it. Open shells are unrestricted, and so is a singlet where that was found to lower it. The main method is ωB97M-V, whose VV10 term is added after convergence, and B2GP-PLYP is a double hybrid. Each species has the spin that is lowest in ωB97M-V, unless all three other functionals put another lower. PBE0, and r²SCAN more so, tend to spread a hole or an extra electron too widely, which makes such ions too stable. An anion counts only if it holds its electron, in ωB97M-V and at its own structure, since the energy of one that doesn't depends on the basis.", "CCSD(T)": "On BHandHLYP's determinant of the same state, in x2c-QZVPPall with diffuse s to f functions (on H, x2c-TZVPPall with diffuse s and p). The empty orbitals are cut to the natural ones with fillings over about 10⁻⁴, and MP2 adds the rest. The valence is correlated, with the outer core of groups 1 to 12 and the filled d shell of groups 13 and 14. It isn't extrapolated to a complete basis.", "shared_terms": "Every method's value includes the same spin–orbit shift, from two-component X2C with Boettger's screening, in a split-valence basis, with 30% exact and 70% non-collinear Slater exchange, whose spin part is scaled where a transition metal's spin would otherwise change. In tests that scaling itself lowered a state by up to 0.14 eV (2% of an ionisation energy), and which states had it isn't recorded. The shift can also miss much of a degenerate level's lowering, which matters most in small radicals of heavy metals. Adiabatic values and thresholds are for 0 K, with the same unscaled zero-point energies. Vertical ones have none. An affinity is positive where the anion lies below the neutral.", "neutrals_whose_search_was_refined_in_PBE0-D3(BJ)_in_dft": ["TiH2"]}, "checks_against_measurements": ["On 24 measured vertical ionisation energies of transition metals' compounds (d⁰ and d¹⁰ halides and oxides, metallocenes and two carbonyls), ωB97M-V is off by a mean of 0.22 eV (2.3%), which passes the limit of 5% that was set beforehand, as do its trends. It had no case like this one, so this counts as unchecked.", "On 23 measured adiabatic ionisation energies of transition metals' compounds (small oxides, carbonyls, Cp compounds and three monofluorides), ωB97M-V is off by a mean of 0.22 eV (2.9%), which passes the limit of 5% that was set beforehand, as do its trends. It had no case like this one, so this counts as unchecked.", "On 36 measured adiabatic electron affinities of transition metals' compounds (mostly oxides and carbonyls, with only two halides), ωB97M-V is off by a mean of 0.20 eV (9.8%), which passes the limit of 12% that was set beforehand, as do its trends. It had no case like this one, so this counts as unchecked.", "On 14 measured vertical detachment energies (two thirds of them of metal halides' closed-shell anions), ωB97M-V is off by a mean of 0.13 eV (2.7%), but that is too few to judge. It gave no value for 1 more. Its mean signed error is -2.0%, and its largest is 0.22 eV. Its differences between related molecules are 17% off, and 5 of the 5 that are clearly not zero have the right sign. The other methods' mean errors are PBE0-D3(BJ) 11.1% on 14, r²SCAN-D4 15.0% on 14, B2GP-PLYP-D3(BJ) 5.4% on 14, CCSD(T) 1.2% on 14.", "On 16 measured thresholds of dissociative ionisation (of halomethanes, three hydrides and three carbonyls), ωB97M-V is off by a mean of 0.25 eV (2.1%), which passes the limit of 3% that was set beforehand, as do its trends. It had no case like this one, so this counts as unchecked.", "Vertical affinities and the other thresholds have no check of their own."], "check_of_the_search": "120 of these molecules, of up to 25 atoms, were drawn at random and calculated again from other starts, with twice the search. Of 63 main-group ones, 59 kept their ionisation energies and adiabatic affinity within 0.05 eV (about 0.5% of an ionisation energy), and in 1 a value changed by over 0.2 eV or only one search found the ion. Of 57 with a transition metal, 54 kept their ionisation energies and adiabatic affinity within 0.05 eV (about 0.5% of an ionisation energy), and in none a value changed by over 0.2 eV or only one search found the ion.", "check_in_a_second_code": "Psi4 1.11 repeated ωB97M-V's single points for 56 small molecules drawn at random, from its own first guess and with no search for the electronic state. Of 99 adiabatic ionisation energies and affinities, 88 agree within 0.02 eV (about 0.2% of an ionisation energy, or 1% of an affinity), and 9 differ by over 0.1 eV. In 8 of those Psi4's total energies are the higher, as they would be if it stopped in a higher state. The median difference is 0.3 meV. ", "doubts": ["Some of these results are doubtful; see the notes after them."], "ionisation": {"vertical_ionisation_energy": {"eV": {"ωB97M-V": 9.19, "PBE0-D3(BJ)": 9.13, "r²SCAN-D4": 8.92, "B2GP-PLYP-D3(BJ)": 9.17, "CCSD(T)": 9.1}, "agreement": "They agree on its sign, and span 0.27 eV (3% of ωB97M-V's).", "of_which_eV": {"spin–orbit": 0.0}}, "adiabatic_ionisation_energy": {"the_ion_is": "rearranged", "eV": {"ωB97M-V": 7.5, "PBE0-D3(BJ)": 7.47, "r²SCAN-D4": 7.61, "B2GP-PLYP-D3(BJ)": 7.47, "CCSD(T)": 7.69}, "agreement": "They agree on its sign, and span 0.22 eV (3% of ωB97M-V's).", "of_which_eV": {"zero-point": 0.09, "spin–orbit": 0.0}}, "the_ion's_relaxation_from_the_neutral's_structure_in_ωB97M-V_eV": -1.78, "the_orbital_that_is_emptied_in_ωB97M-V": {"percent_on": {"Ti 3d": 69, "Ti 4s": 18, "H 1s": 7, "beyond the free atoms' filled and partly filled shells": 5}, "rms_radius_Å": 1.2, "without_that_electron_it_is_a": "singlet"}, "notes": ["TiH2F⁺ has 1 new H–H contact at a bonding distance (0.77 Å).", "A spectrum is unlikely to show the adiabatic value, since that form is so unlike the neutral, and a barrier may lie between them.", "In the search's def2-SVP, the lowest form with the neutral's bonds is a triplet 2.9 eV higher, which may not be a minimum."]}, "attachment": {"vertical_electron_affinity": {"eV": {"ωB97M-V": 0.88, "PBE0-D3(BJ)": 0.95, "r²SCAN-D4": 0.92, "B2GP-PLYP-D3(BJ)": 0.81, "CCSD(T)": 0.85}, "agreement": "They agree on its sign, and span 0.14 eV (16% of ωB97M-V's).", "of_which_eV": {"spin–orbit": 0.0}}, "adiabatic_electron_affinity": {"eV": {"ωB97M-V": 1.17, "PBE0-D3(BJ)": 1.17, "r²SCAN-D4": 1.12, "B2GP-PLYP-D3(BJ)": 1.06, "CCSD(T)": 1.08}, "agreement": "They agree on its sign, and span 0.11 eV (9% of ωB97M-V's).", "of_which_eV": {"zero-point": 0.07, "spin–orbit": 0.0}}, "anion's_vertical_detachment_energy": {"eV": {"ωB97M-V": 1.44, "PBE0-D3(BJ)": 1.42, "r²SCAN-D4": 1.36, "B2GP-PLYP-D3(BJ)": 1.37, "CCSD(T)": 1.4}, "agreement": "They agree on its sign, and span 0.08 eV (6% of ωB97M-V's).", "of_which_eV": {"spin–orbit": 0.0}}, "the_ion's_relaxation_from_the_neutral's_structure_in_ωB97M-V_eV": -0.21, "the_extra_electron's_orbital_in_the_relaxed_anion_in_ωB97M-V": {"percent_on": {"Ti 3d": 78, "Ti 4s": 18}, "rms_radius_Å": 1.4, "without_that_electron_it_is_a": "doublet"}}, "breaking": {"a_threshold_is": "The least energy that an electron has to bring, for two parts at rest in their lowest forms. An ion can appear later than that, since no barrier or rate of breaking is calculated, and attachment happens only at the molecule's resonances, which aren't calculated either. A negative threshold means that the step gives out energy. To break a bond into neutrals or an ion pair, an electron usually has to excite the molecule first, which can take several eV more than the energy given. Only the breaks that are listed were calculated, and another, such as one within a ligand or the loss of H2 or HX, may need less.", "breaks": [{"parts": [{"species": "TiHF", "name": "fluorohydridotitanium", "spins": {"TiHF": "triplet", "TiHF⁺": "doublet", "TiHF⁻": "doublet"}, "in_ωB97M-V_eV": {"adiabatic ionisation energy": 7.61, "adiabatic electron affinity": 0.67}}, {"species": "H", "name": "hydrogen atom", "spins": {"H": "doublet", "H⁺": "singlet", "H⁻": "singlet"}, "in_ωB97M-V_eV": {"adiabatic ionisation energy": 13.45, "adiabatic electron affinity": 0.76}}], "thresholds": [{"bond dissociation energy at 0 K": "TiH2F → TiHF + H", "eV": {"ωB97M-V": 2.68, "PBE0-D3(BJ)": 2.55, "r²SCAN-D4": 2.65, "B2GP-PLYP-D3(BJ)": 2.61, "CCSD(T)": 2.79}, "agreement": "They agree on its sign, and span 0.24 eV (9% of ωB97M-V's).", "of_which_eV": {"zero-point": -0.18, "spin–orbit": 0.0}}, {"dissociative ionisation": "e⁻ + TiH2F → TiHF⁺ + H + 2 e⁻", "eV": {"ωB97M-V": 10.28, "PBE0-D3(BJ)": 10.2, "r²SCAN-D4": 10.29, "B2GP-PLYP-D3(BJ)": 10.26, "CCSD(T)": 10.41}, "agreement": "They agree on its sign, and span 0.21 eV (2% of ωB97M-V's).", "of_which_eV": {"zero-point": -0.14, "spin–orbit": 0.0}, "dissociation_energy_of_TiH2F⁺_into_these_in_ωB97M-V_eV": 2.78}, {"dissociative ionisation": "e⁻ + TiH2F → TiHF + H⁺ + 2 e⁻", "eV": {"ωB97M-V": 16.13, "PBE0-D3(BJ)": 16.18, "r²SCAN-D4": 16.25, "B2GP-PLYP-D3(BJ)": 16.19, "CCSD(T)": 16.39}, "agreement": "They agree on its sign, and span 0.26 eV (2% of ωB97M-V's).", "of_which_eV": {"zero-point": -0.18, "spin–orbit": 0.0}, "dissociation_energy_of_TiH2F⁺_into_these_in_ωB97M-V_eV": 8.63}, {"dissociative attachment": "e⁻ + TiH2F → TiHF⁻ + H", "eV": {"ωB97M-V": 2.0, "PBE0-D3(BJ)": 1.89, "r²SCAN-D4": 1.99, "B2GP-PLYP-D3(BJ)": 2.05, "CCSD(T)": 2.04}, "agreement": "They agree on its sign, and span 0.16 eV (8% of ωB97M-V's).", "of_which_eV": {"zero-point": -0.2, "spin–orbit": 0.0}, "dissociation_energy_of_TiH2F⁻_into_these_in_ωB97M-V_eV": 3.17}, {"dissociative attachment": "e⁻ + TiH2F → TiHF + H⁻", "eV": {"ωB97M-V": 1.91, "PBE0-D3(BJ)": 1.96, "r²SCAN-D4": 1.97, "B2GP-PLYP-D3(BJ)": 2.1, "CCSD(T)": 2.07}, "agreement": "They agree on its sign, and span 0.19 eV (10% of ωB97M-V's).", "of_which_eV": {"zero-point": -0.18, "spin–orbit": 0.0}, "dissociation_energy_of_TiH2F⁻_into_these_in_ωB97M-V_eV": 3.08}, {"ion pair": "e⁻ + TiH2F → TiHF⁺ + H⁻ + e⁻", "eV": {"ωB97M-V": 9.52, "PBE0-D3(BJ)": 9.62, "r²SCAN-D4": 9.61, "B2GP-PLYP-D3(BJ)": 9.75, "CCSD(T)": 9.68}, "agreement": "They agree on its sign, and span 0.23 eV (2% of ωB97M-V's).", "of_which_eV": {"zero-point": -0.14, "spin–orbit": 0.0}}]}, {"parts": [{"species": "TiH2", "name": "titanium dihydride", "spins": {"TiH2": "triplet", "TiH2⁺": "quartet", "TiH2⁻": "quartet"}, "in_ωB97M-V_eV": {"adiabatic ionisation energy, to TiH2⁺ (rearranged)": 6.9, "adiabatic electron affinity": 0.54}, "notes": ["TiH2⁺ has 1 new H–H contact at a bonding distance (0.77 Å).", "In the search's def2-SVP, the lowest form with the neutral's bonds is a doublet 0.9 eV higher, which may not be a minimum."]}, {"species": "F", "name": "fluorine atom", "spins": {"F": "doublet", "F⁺": "triplet", "F⁻": "singlet"}, "in_ωB97M-V_eV": {"adiabatic ionisation energy": 17.43, "adiabatic electron affinity": 3.34}}], "thresholds": [{"bond dissociation energy at 0 K": "TiH2F → TiH2 + F", "eV": {"ωB97M-V": 6.25, "PBE0-D3(BJ)": 6.16, "r²SCAN-D4": 6.38, "B2GP-PLYP-D3(BJ)": 6.31, "CCSD(T)": 6.49}, "agreement": "They agree on its sign, and span 0.33 eV (5% of ωB97M-V's).", "of_which_eV": {"zero-point": -0.11, "spin–orbit": 0.0}}, {"dissociative ionisation": "e⁻ + TiH2F → TiH2⁺ (rearranged) + F + 2 e⁻", "eV": {"ωB97M-V": 13.15, "PBE0-D3(BJ)": 13.02, "r²SCAN-D4": 13.28, "B2GP-PLYP-D3(BJ)": 13.14, "CCSD(T)": 13.6}, "agreement": "They agree on its sign, and span 0.58 eV (4% of ωB97M-V's).", "of_which_eV": {"zero-point": 0.04, "spin–orbit": 0.0}, "dissociation_energy_of_TiH2F⁺_into_these_in_ωB97M-V_eV": 5.66}, {"dissociative ionisation": "e⁻ + TiH2F → TiH2 + F⁺ + 2 e⁻", "eV": {"ωB97M-V": 23.68, "PBE0-D3(BJ)": 23.59, "r²SCAN-D4": 23.9, "B2GP-PLYP-D3(BJ)": 23.68, "CCSD(T)": 23.82}, "agreement": "They agree on its sign, and span 0.31 eV (1% of ωB97M-V's).", "of_which_eV": {"zero-point": -0.11, "spin–orbit": 0.0}, "dissociation_energy_of_TiH2F⁺_into_these_in_ωB97M-V_eV": 16.18}, {"dissociative attachment": "e⁻ + TiH2F → TiH2⁻ + F", "eV": {"ωB97M-V": 5.71, "PBE0-D3(BJ)": 5.51, "r²SCAN-D4": 5.7, "B2GP-PLYP-D3(BJ)": 5.81, "CCSD(T)": 5.9}, "agreement": "They agree on its sign, and span 0.39 eV (7% of ωB97M-V's).", "of_which_eV": {"zero-point": -0.15, "spin–orbit": 0.0}, "dissociation_energy_of_TiH2F⁻_into_these_in_ωB97M-V_eV": 6.88}, {"dissociative attachment": "e⁻ + TiH2F → TiH2 + F⁻", "eV": {"ωB97M-V": 2.92, "PBE0-D3(BJ)": 2.94, "r²SCAN-D4": 3.09, "B2GP-PLYP-D3(BJ)": 2.96, "CCSD(T)": 3.15}, "agreement": "They agree on its sign, and span 0.23 eV (8% of ωB97M-V's).", "of_which_eV": {"zero-point": -0.11, "spin–orbit": 0.0}, "dissociation_energy_of_TiH2F⁻_into_these_in_ωB97M-V_eV": 4.09}, {"ion pair": "e⁻ + TiH2F → TiH2⁺ (rearranged) + F⁻ + e⁻", "eV": {"ωB97M-V": 9.82, "PBE0-D3(BJ)": 9.8, "r²SCAN-D4": 9.99, "B2GP-PLYP-D3(BJ)": 9.78, "CCSD(T)": 10.26}, "agreement": "They agree on its sign, and span 0.48 eV (5% of ωB97M-V's).", "of_which_eV": {"zero-point": 0.04, "spin–orbit": 0.0}}]}], "notes": ["In ωB97M-V the lowest dissociative ionisation here is e⁻ + TiH2F → TiHF⁺ + H + 2 e⁻, at 10.28 eV. It's the lowest in the other methods too.", "In ωB97M-V the lowest dissociative attachment here is e⁻ + TiH2F → TiHF + H⁻, at 1.91 eV. Another is lower in PBE0-D3(BJ), B2GP-PLYP-D3(BJ) and CCSD(T)."]}, "structures": [{"species": "TiH2F", "spin": "doublet", "⟨S²⟩_in_ωB97M-V": 0.75, "starts_relaxed": {"by the learned potential": 16, "by DFT": 5}, "in_ωB97X-D3(BJ)": {"parts": [{"part": "Ti", "count": 1, "Hirshfeld_charge_e": 0.64, "Hirshfeld_spin": 1.0}, {"part": "H", "count": 2, "distances_Å": {"Ti–H": 1.734}, "Hirshfeld_charge_e": -0.19, "Hirshfeld_spin": 0.0}, {"part": "F", "count": 1, "distances_Å": {"Ti–F": 1.771}, "Hirshfeld_charge_e": -0.26, "Hirshfeld_spin": -0.01}], "angles_degrees": {"F–Ti–H": [121], "H–Ti–H": [117]}, "zero_point_energy_eV": 0.34, "harmonic_wavenumbers_cm⁻¹": "334 374 588 781 1677 1738", "atoms_Å": "Ti 0.000 0.000 0.000; H 0.393 1.035 -1.335; H 1.235 -0.267 1.188; F -1.596 -0.753 0.142"}}, {"species": "TiH2F⁺", "spin": "triplet", "⟨S²⟩_in_ωB97M-V": 2.0, "spins_relaxed": ["singlet", "triplet"], "starts_relaxed": {"by the learned potential": 24, "by DFT": 15}, "in_ωB97X-D3(BJ)": {"parts": [{"part": "Ti", "count": 1, "Hirshfeld_charge_e": 1.03, "Hirshfeld_spin": 1.92}, {"part": "H", "count": 2, "distances_Å": {"Ti–H": 2.108}, "Hirshfeld_charge_e": 0.1, "Hirshfeld_spin": 0.03}, {"part": "F", "count": 1, "distances_Å": {"Ti–F": 1.75}, "Hirshfeld_charge_e": -0.22, "Hirshfeld_spin": 0.02}], "angles_degrees": {"F–Ti–H": [115], "H–Ti–H": [21]}, "zero_point_energy_eV": 0.43, "harmonic_wavenumbers_cm⁻¹": "171 337 620 770 977 4059", "atoms_Å": "Ti 0.000 0.000 0.000; H 1.915 -0.835 -0.279; H 2.102 -0.151 0.015; F -0.674 0.771 -1.419"}}, {"species": "TiH2F⁻", "spin": "triplet", "⟨S²⟩_in_ωB97M-V": 2.0, "spins_relaxed": ["singlet", "triplet"], "electronic_energies_of_other_low_spins_over_this_one_eV": {"singlet": {"ωB97M-V": 0.27, "PBE0-D3(BJ)": 0.25, "r²SCAN-D4": 0.16, "B2GP-PLYP-D3(BJ)": 0.26, "note": "This is a mixture of spins (⟨S²⟩ is 0.85 in ωB97M-V), so the pure singlet's gap may differ much. It's probably about twice as large."}}, "starts_relaxed": {"by the learned potential": 40, "by DFT": 16}, "in_ωB97X-D3(BJ)": {"parts": [{"part": "Ti", "count": 1, "Hirshfeld_charge_e": -0.05, "Hirshfeld_spin": 1.95}, {"part": "H", "count": 2, "distances_Å": {"Ti–H": 1.867}, "Hirshfeld_charge_e": -0.29, "Hirshfeld_spin": 0.02}, {"part": "F", "count": 1, "distances_Å": {"Ti–F": 1.876}, "Hirshfeld_charge_e": -0.38, "Hirshfeld_spin": 0.01}], "angles_degrees": {"F–Ti–H": [122], "H–Ti–H": [115]}, "zero_point_energy_eV": 0.266, "harmonic_wavenumbers_cm⁻¹": "294 302 469 603 1294 1324", "atoms_Å": "Ti 0.000 0.000 0.000; H 0.427 1.111 -1.438; H 1.371 -0.247 1.242; F -1.680 -0.815 0.180"}}], "notes_on_the_results": {"doubts": ["ωB97M-V is 0.45 eV from CCSD(T) for e⁻ + TiH2F → TiH2⁺ (rearranged) + F + 2 e⁻ (and over 0.35 eV for 1 more threshold), so the main value is unsure.", "In ωB97M-V, TiH2F slid away from the electronic state that it started in.", "The quartet of TiHF⁻ lies too close to its doublet to be sure of its spin.", "In ωB97M-V, TiHF⁻ is a mixture of spins (⟨S²⟩ is 1.05, against 0.75 for a pure doublet), and no energy is corrected for that.", "The doublet of TiH2⁻ lies too close to its quartet to be sure of its spin.", "In PBE0-D3(BJ) and r²SCAN-D4, TiH2F at the anion's structure slid away from the electronic state that it started in."]}, "run_times": ["search over shapes, conformers and spins, with the learned potential OrbMol-v2, 2 runs (3 to 4 atoms): 10 s each on 4 vCPUs (AMD EPYC).", "ωB97X-D3(BJ) relaxations of a neutral species, with its vibrations, and its single points in four functionals and with spin–orbit coupling, and its ions at that structure, its Hartree–Fock orbitals and its dipole in small fields, in PySCF, 5 runs (1 to 4 atoms): 6 to 418 s each on 4 vCPUs (AMD EPYC).", "CCSD(T) in a quadruple-zeta basis, in PySCF, 3 runs (4 atoms): 30 to 156 s each on 8 vCPUs (AMD EPYC, Intel Xeon).", "search over the ions' shapes, conformers and spins, with the learned potential OrbMol-v2, 3 runs (3 to 4 atoms): 18 to 24 s each on 4 vCPUs (AMD EPYC, Intel Xeon).", "ωB97X-D3(BJ) relaxations of a cation, with its vibrations, and its single points in four functionals and with spin–orbit coupling, in PySCF, 5 runs (1 to 4 atoms): 4 to 214 s each on 4 vCPUs (AMD EPYC, Intel Xeon).", "ωB97X-D3(BJ) relaxations of an anion, with its vibrations, and its single points in four functionals and with spin–orbit coupling, in PySCF, 5 runs (1 to 4 atoms): 4 to 370 s each on 4 vCPUs (AMD EPYC, Intel Xeon).", "CCSD(T) in a quadruple-zeta basis, in PySCF, 12 runs (1 to 3 atoms): 4 to 129 s each on 4 vCPUs (AMD EPYC, Intel Xeon)."]}